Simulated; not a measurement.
{"formula": "RbSmO2", "space_group": "R-3m", "property": "point defect", "of": {"defect": "V on Sm's site"}, "method": {"name": "DD-RSH-CAM supercell at one k-point, with the atoms held where r²SCAN left them after a search in PBEsol, and corrected for its size", "program": "Our DFT code for the hybrid's energies, with VASP 6.6.1 for the search and the defect's orbitals, our DFT code for the band gap and the permittivities, and pydefect 0.10.1 for the correction", "known_error": "Only four levels of V to Ni in semiconductors were checked, which were 0.5 eV from measured ones on average and up to 1.2. Those checks against measurement, and any on this hybrid's levels in the notes, took its energies from VASP, and weren't repeated with our DFT code's, which are used here."}, "notes": ["Charges from +3 to −2 were calculated, in a supercell of 48 atoms whose images lie 9.9 Å apart. There, at one mean-value k-point, away from Γ, VASP relaxed 31 defect structures with PBEsol, and then, with r²SCAN, the best at each charge that the defect held. A relaxation stops, often at its first step in the second functional, once it is predicted to gain under 4 meV more in the first or 8 meV in the second, and that gain is counted. One that runs out of steps may have up to 50 meV left. The size correction (after Kumagai and Oba) uses a static permittivity of 10.3 to 19.0 by axis.", "Where V has a partly filled d or f shell, its levels are less sure, since its structures and spins come from semilocal functionals, and a hybrid too can misplace such a shell.", "Only the nearest neighbours are listed, so longer bonds may be left out.", "In our tests on nine oxides of Zn, Cd or main-group metals, DD-RSH-CAM's gap was always wider than the measured one, by 0.7 eV on average. So this gap may be too wide, and levels may lie nearer one edge or both than is given.", "The remaining notes are on the crystal's structure and ground state.", "Sm is calculated as trivalent, with its 4f electrons held in the core, so their moment and levels are left out. Its PAW file is pslibrary's, regenerated with an added f projector that was set by agreement with VASP.", "Sm's empty 4f level may really lie below the conduction band, and narrow the gap.", "The gap in r²SCAN is usually too narrow, unless a real 4f level lies inside it."], "caution": "Some of these results are doubtful; see the notes after them.", "structure": {"cell": {"a": 3.582, "c": 19.619}, "sites": [["Rb", "3a", 0, 0, 0], ["Sm", "3b", 0, 0, 0.5], ["O", "6c", 0, 0, 0.2267]], "relaxed_in": "r²SCAN", "starting_structure": "a measured one from the Crystallography Open Database"}, "values": {"host_band_gap_eV": 6.52, "stable_charges": [2, 1, 0, -1], "further_charges_may_be_stable": true, "transition_levels": [{"charges": "+2/+1", "above_valence_band_eV": 2.46, "below_conduction_band_eV": 4.06}, {"charges": "+1/0", "above_valence_band_eV": 3.25, "below_conduction_band_eV": 3.27}, {"charges": "0/-1", "above_valence_band_eV": 4.71, "below_conduction_band_eV": 1.81}]}, "ground_state": {"method": "r²SCAN", "program": "our DFT code", "energy_above_hull_meV_per_atom": 0, "magnetic_order_without_4f_moments": "none"}, "notes_on_the_results": {"notes": ["VASP then ran DD-RSH-CAM on six of the defect's structures and on the perfect cell, with the atoms held. Those are the states that were stable in r²SCAN or might become so, with any other spin that lay lowest in PBEsol but that neither of the two could hold, and the hybrid hasn't tested any other charge. The valence-band top is the perfect cell's highest level, moved by r²SCAN's step from its k-point to the true top, and the gap of 6.5 eV is DD-RSH-CAM's by our DFT code. The 4f electrons of Sm are held in the core, so any band edge, level or trapping that they would bring is left out. DD-RSH-CAM's share of exact exchange falls from 100% at short range to 28% at long range, which is the inverse of the crystal's electronic permittivity, and is half way between at 0.4 Å. Our DFT code then ran each of VASP's DD-RSH-CAM supercells again, with its own PAW files, starting from VASP's spins, and sought no other spin. The hybrid's energies and forces, the potentials for its size corrections and the perfect cell's levels are all our DFT code's. VASP's runs give only the shapes and heights of the defect's orbitals, which decide whether a state counts, and the atoms' shares of the spin.", "A charge of +3 isn't counted, since in r²SCAN the last carrier at +3 lies on the host, and is repelled by the defect.", "As the Fermi level rises through the gap, the defect's charge seems to go from +3 to +2, then +1, then 0, then −1. (+3/+2) isn't settled, and came out 1.34 eV above the valence-band top and 5.18 eV below the conduction-band bottom. (+2/+1) lies 2.46 eV above the valence-band top and 4.06 eV below the conduction-band bottom. (+1/0) lies 3.25 eV above the valence-band top and 3.27 eV below the conduction-band bottom. (0/−1) lies 4.71 eV above the valence-band top and 1.81 eV below the conduction-band bottom.", "At a charge of +2, it has 5 O at 1.76 to 1.90 Å, where Sm had 6 O at 2.38 Å (of which 1 O is now 3.17 Å away), and lies 0.4 Å off the site. At a charge of +3, with one unpaired electron and 84% of the atoms' spin on two O, it has 6 O at 1.79 to 2.20 Å, where Sm had 6 O at 2.38 Å, and lies 0.3 Å off the site. At a charge of +1, with one unpaired electron and 94% of the atoms' spin on one V, it has 5 O at 1.80 to 2.01 Å, where Sm had 6 O at 2.38 Å (of which 1 O is now 3.09 Å away), and lies 0.3 Å off the site. At a charge of 0, with two unpaired electrons and 99% of the atoms' spin on one V, it has 6 O at 2.13 to 2.22 Å, where Sm had 6 O at 2.38 Å. At a charge of −1, with three unpaired electrons and 100% of the atoms' spin on one V, it has 6 O at 2.31 to 2.34 Å, where Sm had 6 O at 2.38 Å.", "In DD-RSH-CAM some of the charge is in a band at a charge of −2, so that state is left out.", "At a charge of +2, DD-RSH-CAM leaves a force of 1.9 eV/Å, net of any in the perfect cell, on an atom, so that state might gain up to some tenths of an eV by relaxing.", "Another form of this crystal is 1 meV per atom lower, so this one may be unstable to a distortion that this supercell can't hold."]}, "run_times": {"this_property": ["Our DFT code, r²SCAN DFPT permittivity and Born charges with their ground state (4 atoms, 196 k-points, 256-point k-mesh for the field's response in a reduced basis, 672-point k-mesh for the sum of the electric susceptibility): 92 s on 4 vCPUs (AMD EPYC).", "Our DFT code, RPA@r²SCAN dielectric matrix at one q-point with its ground state (4 atoms, 16 k-points, 652 empty bands, 150 eV screening cutoff): 8 s on 4 vCPUs (Intel Xeon).", "Our DFT code, DD-RSH-CAM single point (4 atoms, 81 k-points): 13 s on 16 vCPUs (Intel Xeon).", "Our DFT code, DD-RSH-CAM's screened stand-in single point with band energies (4 atoms, 81 k-points, bands at 3 k-points): 20 s on 16 vCPUs (Intel Xeon).", "Our DFT code, r²SCAN single point (4 atoms, 196 k-points): 5 s on 4 vCPUs (Intel Xeon).", "Our DFT code, HSE06 single point with band energies (4 atoms, 81 k-points, bands at 3 k-points): 22 s on 16 vCPUs (Intel Xeon).", "Our DFT code, r²SCAN single point with band energies (4 atoms, 256 k-points, bands at 4 k-points): 4 s on 4 vCPUs (Intel Xeon).", "Our DFT code, r²SCAN DFPT Γ-point phonons, permittivity and Born charges with their ground state (4 atoms, 196 k-points, 256-point k-mesh for the field's response in a reduced basis, 672-point k-mesh for the sum of the electric susceptibility): 3.6 min on 4 vCPUs (Intel Xeon).", "pydefect, finite-size charge corrections, 40 runs: 2 to 4 s each on 4 vCPUs, summing to 89 s.", "Our DFT code, DD-RSH-CAM single point of a supercell, 7 runs (48 atoms, 1 k-point): from 4.3 min to 27 min (both of those: spin-polarised) on 4 vCPUs (Intel Xeon), summing to 87 min.", "Its runs, timed or not, include those on the perfect crystal, and the semilocal search for the defect's structures."]}}